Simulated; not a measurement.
{"formula": "Zn2NiF6", "space_group": "C2/m", "property": "band gap and magnetic moments under pressure", "method": {"name": "r²SCAN+U (U = 2.4 eV on Ni), from cells of slightly less and more volume with the shape and atoms relaxed, at 0 K", "program": "dft", "known_error": "In our tests of r²SCAN on nine mostly stiff crystals without moments, the gap's dE/d ln V was on average 1.0 eV from the measured one and its dE/dP 7 meV per GPa, though a soft crystal's error per GPa can be many times that, and those tests say nothing of a magnet's slopes."}, "notes": ["The remaining notes are on the crystal's structure and ground state.", "In our tests on five chlorides and bromides, the gap in r²SCAN with a U was up to 1.5 eV too narrow. We have tested no fluoride, whose gap may be several eV too narrow.", "r²SCAN+U can choose the wrong magnetic order, or give one to a crystal that really has none."], "caution": "Some of these results are doubtful; see the notes after them.", "structure": {"cell": {"a": 10.172, "b": 3.637, "c": 6.538, "beta": 116.48}, "sites": [["Zn", "4i", 0.1759, 0, 0.6377], ["Ni", "2a", 0, 0, 0], ["F", "4i", 0.0062, 0, 0.7067], ["F", "4i", 0.297, 0, 0.4146], ["F", "4i", 0.3652, 0, 0.9208]], "relaxed_in": "r²SCAN+U (U = 2.4 eV on Ni)", "starting_structure": "a calculated one from the Alexandria database"}, "values": {"gap_slope_with_pressure_meV_per_GPa": null, "gap_slope_with_log_volume_eV": null, "least_direct_gap_slope_with_log_volume_eV": 0.34, "log_moment_slope_with_log_volume": 0.01, "hydrostatic_bulk_modulus_GPa": 83.4}, "ground_state": {"method": "r²SCAN+U", "program": "dft", "energy_above_hull_meV_per_atom": 105, "band_gap_eV": 4.35, "magnetic_order": "antiferromagnetic"}, "notes_on_the_results": {"notes": ["With 2% less and more volume (steps of 0.02 in ln V), and the shape and atoms relaxed, in the same magnetic order, the pressure changes by +1.71 and −1.62 GPa, which is a bulk modulus of 83.4 GPa. Each 1% of volume changes a by 0.41%, b by 0.23% and c by 0.41%, and the angles too.", "The r²SCAN+U gap changes by −7 meV when squeezed and by −4 meV when stretched. Those make no single slope, as the bottom of the conduction bands moves to another k-point when stretched. The squeezed side alone gives a dE/d ln V of 0.36 eV and the stretched side −0.20, and neither counts as a result.", "The least direct gap changes by −8 meV when squeezed and by +6 meV when stretched, so its dE/d ln V is 0.34 eV and its dE/dP is −4.1 meV per GPa.", "The integral of the spin density's size, which is 0.22 μB per atom, changes by −0.03% when squeezed and by +0.03% when stretched, so d ln m/d ln V is 0.01.", "A slope of under 1 eV in the volume is within the method's error, so even its sign is unsure."]}, "run_times": {"this_property": ["r²SCAN+U relaxation in a fixed cell, 11 runs (18 atoms, 175 k-points, spin-polarised): from 20 s (3 steps) to 46 s (5 steps) on 16 vCPUs (AMD EPYC), summing to 5.8 min.", "r²SCAN+U single point with band energies, 3 runs (18 atoms, 175 k-points, spin-polarised): from 20 s (bands at 80 k-points) to 27 s (bands at 79 k-points) on 16 vCPUs (AMD EPYC), summing to 68 s.", "Together these used 1.8 vCPU-hours."]}}